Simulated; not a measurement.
{"material": "Mo₀.₇₅W₀.₂₅Te₂ on MoSTe", "family": "stacked monolayers of transition-metal dichalcogenides", "design": {"first": "MoSTe", "second": "Mo0.75W0.25Te2"}, "what": "The band offsets of one monolayer on another. The barrier for an electron is the second sheet's conduction edge less the first's, and for a hole the first's valence edge less the second's. Where a sheet's two faces are of different elements, the one named last faces the other sheet. A polar sheet's free structure may be given either way up. No sheet's stability was tested. Structures are Cartesian, in Å.", "method": "Each free sheet is relaxed in r²SCAN+rVV10 within its structure type, after a rough relaxation in PBEsol. Its band edges against the vacuum are HSE06's, with r²SCAN's shift by spin–orbit coupling. A slightly strained common cell, relaxed in r²SCAN+rVV10, adds the dipole that joining makes. It stands for a twisted or incommensurate stack, on which the spacing and binding depend. The sheets' mixing of states and screening of each other are left out, as are excitons, and an alloy is one ordered cell. All is in VASP, without spin polarisation.", "check_against_measurements": {"summary": "Five measured barriers for electrons, all between dichalcogenides of Mo, W or Pt, were missed by 0.07 eV on average, and the difference between two that share a sheet by 0.13 eV, against 0.29 for predicting no change. Three are differences of excitons' energies that neglect their binding, so are probably too small (Baranowski 2017, Catanzaro 2023, Zhao 2024), one is converted from a valence offset (Li 2021, with Goryca 2019's gaps), and the only one from tunnelling spectra was missed by 0.26 eV (Zhang 2025). No polar sheet, no sheet of Zr, Hf or Pd, and no gap or binding energy was checked.", "properties": {"barrier for electrons": {"bar": "missed, with only five measured junctions and four independent changes, where it asks for six of each (their error in a change was 0.13 eV, against 0.29 for predicting none)", "least_change_taken_as_resolved": "0.3 eV"}}, "failed": {"barrier for holes": "an error in a change of 1.12 eV, against a bar of 0.35 and 1.07 for predicting no change, mostly through three doubtful measurements among nine"}}, "warnings": ["The telluride alloy is in its prismatic form. Grown crystals with over about 8% of W are distorted semimetals instead (Rhodes et al., arXiv:1610.02480)."], "caution": "Some of these results are doubtful; see the notes after them.", "first": {"name": "MoSTe", "formula": "MoTeS", "structure_type": "trigonal prisms, like MoS₂", "edges_against_the_facing_vacuum_eV": {"r2SCAN": {"valence": -4.525, "conduction": -3.407}, "HSE06": {"valence": -4.752, "conduction": -3.243}, "HSE06_with_spin_orbit_shift": {"valence": -4.738, "conduction": -3.248}}, "edges_in_this_cell's_zone": ["0.06 Å⁻¹ from Γ", "K"], "gap_eV": 1.49, "least_direct_gap_eV": 1.747, "vacuum_rise_from_far_to_facing_side_eV": -1.564, "before_relaxing": {"symbols": ["S", "Mo", "Te"], "cell": [[3.1571, 0.0, 0.0], [-1.57855, 2.734129, 0.0], [0.0, 0.0, 17.622371]], "positions": [[-0.0, 1.822753, 7.0], [0.0, 0.0, 8.576602], [-0.0, 1.822753, 10.622371]]}, "relaxed": {"symbols": ["S", "Mo", "Te"], "cell": [[3.353592, 0.0, 0.0], [-1.676796, 2.904296, 0.0], [0.0, 0.0, 17.358721]], "positions": [[-0.0, 1.936197, 7.0], [-0.0, 0.0, 8.468787], [-0.0, 1.936197, 10.358721]]}}, "second": {"name": "Mo0.75W0.25Te2", "formula": "Mo3WTe8", "structure_type": "trigonal prisms, with the metals ordered in a 2×2 cell", "edges_against_the_facing_vacuum_eV": {"r2SCAN": {"valence": -4.986, "conduction": -3.826}, "HSE06": {"valence": -5.167, "conduction": -3.675}, "HSE06_with_spin_orbit_shift": {"valence": -5.002, "conduction": -3.675}}, "edges_in_this_cell's_zone": ["K", "K"], "gap_eV": 1.328, "least_direct_gap_eV": 1.328, "vacuum_rise_from_far_to_facing_side_eV": 0.0, "before_relaxing": {"symbols": ["Te", "Mo", "Te", "Te", "Mo", "Te", "Te", "Mo", "Te", "Te", "W", "Te"], "cell": [[7.1788, 0.0, 0.0], [-3.5894, 6.217023, 0.0], [0.0, 0.0, 17.58497]], "positions": [[0.0, 2.072341, 7.0], [0.0, 0.0, 8.792485], [0.0, 2.072341, 10.58497], [-1.7947, 5.180853, 7.0], [-1.7947, 3.108512, 8.792485], [-1.7947, 5.180853, 10.58497], [3.5894, 2.072341, 7.0], [3.5894, 0.0, 8.792485], [3.5894, 2.072341, 10.58497], [1.7947, 5.180853, 7.0], [1.7947, 3.108512, 8.792485], [1.7947, 5.180853, 10.58497]]}, "relaxed": {"symbols": ["Te", "Mo", "Te", "Te", "Mo", "Te", "Te", "Mo", "Te", "Te", "W", "Te"], "cell": [[7.085791, 0.0, 0.0], [-3.542896, 6.136475, 0.0], [0.0, 0.0, 17.594649]], "positions": [[-0.000804, 2.045028, 7.001864], [-3.540286, 6.134969, 8.797324], [-0.000804, 2.045028, 10.592785], [-1.771448, 5.113729, 7.0], [-1.771448, 3.071251, 8.797324], [-1.771448, 5.113729, 10.594649], [3.543699, 2.045028, 7.001864], [-0.00261, 6.134969, 8.797324], [3.543699, 2.045028, 10.592785], [1.771448, 5.114657, 7.001864], [1.771448, 3.068238, 8.797324], [1.771448, 5.114657, 10.592785]]}}, "alignment": "type II, with electrons in Mo₀.₇₅W₀.₂₅Te₂ and holes in MoSTe, 1.11 eV apart", "barriers_from_first_into_second_eV": {"electron": -0.381, "hole": 0.219}, "stack": {"principal_strains": [[0.0075, 0.0075], [-0.0074, -0.0074]], "spacing_A": 3.94, "rigid_binding_meV_per_A2": 17.45, "rise_of_second_sheet_by_the_dipole_eV": 0.046, "before_relaxing": {"symbols": ["S", "Mo", "Te", "S", "Mo", "Te", "S", "Mo", "Te", "S", "Mo", "Te", "S", "Mo", "Te", "S", "Mo", "Te", "S", "Mo", "Te", "S", "Mo", "Te", "S", "Mo", "Te", "S", "Mo", "Te", "S", "Mo", "Te", "S", "Mo", "Te", "S", "Mo", "Te", "Te", "Mo", "Te", "Te", "Mo", "Te", "Te", "Mo", "Te", "Te", "W", "Te", "Te", "Mo", "Te", "Te", "Mo", "Te", "Te", "Mo", "Te", "Te", "W", "Te", "Te", "Mo", "Te", "Te", "Mo", "Te", "Te", "Mo", "Te", "Te", "W", "Te"], "cell": [[12.182587, 0.0, 0.0], [-6.091294, 10.55043, 0.0], [0.0, 0.0, 24.53537]], "positions": [[-1.405684, 8.386239, 7.0], [-2.811367, 9.738858, 8.468787], [-1.405684, 8.386239, 10.358721], [1.874244, 7.574668, 7.0], [0.468561, 8.927287, 8.468787], [1.874244, 7.574668, 10.358721], [5.154171, 6.763096, 7.0], [3.748488, 8.115715, 8.468787], [5.154171, 6.763096, 10.358721], [8.434098, 5.951525, 7.0], [7.028415, 7.304144, 8.468787], [8.434098, 5.951525, 10.358721], [-0.468561, 5.139953, 7.0], [-1.874244, 6.492572, 8.468787], [-0.468561, 5.139953, 10.358721], [2.811366, 4.328382, 7.0], [1.405683, 5.681001, 8.468787], [2.811366, 4.328382, 10.358721], [6.091293, 3.51681, 7.0], [4.68561, 4.869429, 8.468787], [6.091293, 3.51681, 10.358721], [9.37122, 2.705239, 7.0], [7.965537, 4.057858, 8.468787], [9.37122, 2.705239, 10.358721], [0.468561, 1.893667, 7.0], [-0.937122, 3.246286, 8.468787], [0.468561, 1.893667, 10.358721], [3.748488, 1.082096, 7.0], [2.342805, 2.434715, 8.468787], [3.748488, 1.082096, 10.358721], [7.028415, 0.270524, 7.0], [5.622732, 1.623143, 8.468787], [7.028415, 0.270524, 10.358721], [4.217049, 10.009382, 7.0], [8.902659, 0.811572, 8.468787], [4.217049, 10.009382, 10.358721], [-4.685611, 9.197811, 7.0], [0.0, 0.0, 8.468787], [-4.685611, 9.197811, 10.358721], [5.386999, 1.928405, 17.533506], [0.308503, 7.20621, 15.738046], [5.386999, 1.928405, 13.942585], [-0.705216, 8.962025, 17.53537], [0.308504, 10.717839, 15.738046], [-0.705216, 8.962025, 13.940721], [2.33997, 3.687607, 17.533506], [-2.732656, 8.962024, 15.738046], [2.33997, 3.687607, 13.942585], [-3.751324, 10.719633, 17.533506], [3.355646, 1.928405, 15.738046], [-3.751324, 10.719633, 13.942585], [-0.704295, 5.445215, 17.533506], [0.308504, 0.17259, 15.738046], [-0.704295, 5.445215, 13.942585], [-0.705216, 1.928405, 17.53537], [0.308504, 3.684219, 15.738046], [-0.705216, 1.928405, 13.940721], [-3.751323, 7.204417, 17.533506], [9.449931, 1.928404, 15.738046], [-3.751323, 7.204417, 13.942585], [8.431263, 3.686013, 17.533506], [-2.735648, 5.445215, 15.738046], [8.431263, 3.686013, 13.942585], [5.386998, 8.962024, 17.533506], [6.399797, 3.6894, 15.738046], [5.386998, 8.962024, 13.942585], [5.386077, 5.445215, 17.53537], [6.399797, 7.201029, 15.738046], [5.386077, 5.445215, 13.940721], [8.431264, 0.170797, 17.533506], [3.358637, 5.445214, 15.738046], [8.431264, 0.170797, 13.942585], [2.33997, 7.202823, 17.533506], [3.355646, 8.962025, 15.738046], [2.33997, 7.202823, 13.942585]]}, "relaxed": {"symbols": ["S", "Mo", "Te", "S", "Mo", "Te", "S", "Mo", "Te", "S", "Mo", "Te", "S", "Mo", "Te", "S", "Mo", "Te", "S", "Mo", "Te", "S", "Mo", "Te", "S", "Mo", "Te", "S", "Mo", "Te", "S", "Mo", "Te", "S", "Mo", "Te", "S", "Mo", "Te", "Te", "Mo", "Te", "Te", "Mo", "Te", "Te", "Mo", "Te", "Te", "W", "Te", "Te", "Mo", "Te", "Te", "Mo", "Te", "Te", "Mo", "Te", "Te", "W", "Te", "Te", "Mo", "Te", "Te", "Mo", "Te", "Te", "Mo", "Te", "Te", "W", "Te"], "cell": [[12.182587, 0.0, 0.0], [-6.091294, 10.55043, 0.0], [0.0, 0.0, 24.897798]], "positions": [[-1.405005, 8.384578, 7.000249], [-2.812074, 9.738762, 8.462467], [-1.408293, 8.383926, 10.34111], [1.872241, 7.574779, 7.000098], [0.466884, 8.927418, 8.460944], [1.870973, 7.576505, 10.338535], [5.154008, 6.76347, 7.001275], [3.748042, 8.116429, 8.461661], [5.153768, 6.764847, 10.344427], [8.435056, 5.952075, 7.001219], [7.028666, 7.304074, 8.462883], [8.434958, 5.947623, 10.344223], [-0.467693, 5.141497, 7.0], [-1.874415, 6.491646, 8.460501], [-0.466902, 5.137704, 10.337066], [2.810556, 4.32908, 7.000981], [1.405898, 5.681581, 8.459327], [2.814067, 4.332047, 10.340587], [6.091393, 3.516846, 7.001401], [4.686682, 4.87044, 8.462054], [6.09251, 3.517458, 10.348147], [9.371519, 2.705164, 7.00156], [7.966022, 4.056975, 8.462685], [9.372388, 2.702838, 10.345669], [0.468974, 1.893985, 7.001191], [-0.93633, 3.245145, 8.460998], [0.471615, 1.894068, 10.343075], [3.748458, 1.081681, 7.001533], [2.343603, 2.435264, 8.461832], [3.749215, 1.083526, 10.346274], [7.028224, 0.269304, 7.001498], [5.622414, 1.623631, 8.463031], [7.025013, 0.270763, 10.346246], [4.216482, 10.009231, 7.001365], [8.9021, 0.810994, 8.462842], [4.215381, 10.010194, 10.345315], [-4.68528, 9.197232, 7.001196], [0.000144, -0.000286, 8.462944], [-4.685735, 9.197152, 10.345261], [5.387948, 1.928152, 17.895552], [0.309007, 7.207146, 16.091645], [5.389204, 1.927539, 14.28063], [-0.705136, 8.962196, 17.897798], [6.400838, 0.167771, 16.090518], [-0.701202, 8.965022, 14.28394], [2.339501, 3.688672, 17.895991], [-2.731869, 8.962534, 16.089826], [2.33787, 3.685459, 14.286871], [2.339257, 0.168247, 17.895826], [3.3558, 1.927479, 16.089993], [2.339704, 0.168658, 14.282684], [-0.70335, 5.445296, 17.896167], [0.308108, 0.172766, 16.089187], [-0.705125, 5.447311, 14.290042], [-0.705036, 1.928152, 17.897652], [0.307472, 3.68347, 16.091163], [-0.70875, 1.929255, 14.282371], [-3.751879, 7.205226, 17.895662], [9.449738, 1.929251, 16.090165], [-3.751699, 7.207175, 14.284039], [8.430878, 3.685454, 17.895767], [-2.736813, 5.446851, 16.090445], [8.428176, 3.687024, 14.282019], [5.388138, 8.962258, 17.895789], [6.399135, 3.689261, 16.090308], [5.38871, 8.961114, 14.282849], [5.385901, 5.445334, 17.897768], [6.399289, 7.200449, 16.089438], [5.385843, 5.441607, 14.280795], [8.430762, 0.171723, 17.895861], [3.35918, 5.443688, 16.091047], [8.432072, 0.172978, 14.2823], [2.339571, 7.201771, 17.895925], [3.356449, 8.962312, 16.089757], [2.342014, 7.199557, 14.288695]]}}, "notes_on_the_results": {"warnings": ["One barrier is too near zero for this method to settle the type of alignment."]}, "run_times": ["r²SCAN+rVV10 relaxation of a free sheet in VASP, on 10×10 k-points (3 atoms): 472 s on 16 vCPUs (Intel Xeon).", "r²SCAN and HSE06 bands of a free sheet in VASP, on 18×18 k-points (3 atoms): 262 s on 16 vCPUs (Intel Xeon).", "r²SCAN bands of a free sheet with spin–orbit coupling in VASP, on 36×36 k-points (3 atoms): 470 s on 16 vCPUs (Intel Xeon).", "r²SCAN+rVV10 relaxation of a free sheet in VASP, on 5×5 k-points (12 atoms): 1,678 s on 16 vCPUs (AMD EPYC).", "r²SCAN and HSE06 bands of a free sheet in VASP, on 6×6 k-points (12 atoms): 240 s on 60 vCPUs (AMD EPYC).", "r²SCAN bands of a free sheet with spin–orbit coupling in VASP, on 6×6 k-points (12 atoms): 184 s on 60 vCPUs (Intel Xeon).", "r²SCAN+rVV10 search for the stack's spacing in VASP, on 2×2 k-points (75 atoms): 4,036 s on 60 vCPUs (AMD EPYC).", "r²SCAN+rVV10 relaxation of the stack in VASP, on 2×2 k-points (75 atoms): 2,289 s on 60 vCPUs (AMD EPYC).", "r²SCAN+rVV10 energy and dipole of the stack in VASP, on 2×2 k-points (75 atoms): 1,291 s on 60 vCPUs (AMD EPYC).", "r²SCAN+rVV10 energy and dipole of the stack's lower sheet in VASP, on 2×2 k-points (39 atoms): 325 s on 60 vCPUs (Intel Xeon).", "r²SCAN+rVV10 energy and dipole of the stack's upper sheet in VASP, on 2×2 k-points (36 atoms): 626 s on 60 vCPUs (AMD EPYC)."]}